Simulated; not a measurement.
{"formula": "CaSn(H2PO2)6", "space_group": "R-3", "property": "Mössbauer parameters", "of": {"nucleus": "119Sn"}, "method": {"name": "r²SCAN+rVV10", "program": "dft", "known_error": "In our tests its isomer shifts missed 27 measured ones by 0.12 mm/s on average, and its splittings were typically a quarter off, and too large for tin(II)."}, "notes": ["The parameters are for atoms at rest. Velocities are for the γ ray of 23.87 keV. The splitting has the sign of eQVzz, for the excited level's tabulated quadrupole moment Q of −132 mb (Stone, IAEA, INDC(NDS)-0833, 2021).", "The isomer shift is against CaSnO₃ or SnO₂, from the density at the nucleus by a straight line that is fitted to the measured shifts of 27 sites. How well it ranks similar crystals hasn't been tested.", "Spin–orbit coupling is left out, which can move the gradients at and beside Sn. In our tests it moved some heavy elements' by next to nothing, and Bi's in Bi₂Se₃ by over half.", "The remaining notes are on the crystal's structure and ground state.", "The gap in r²SCAN+rVV10 is typically 20 to 30% too narrow, by our tests."], "structure": {"cell": {"a": 11.644, "c": 9.729}, "sites": [["Ca", "3a", 0, 0, 0], ["Sn", "3b", 0, 0, 0.5], ["H", "18f", 0.0071, 0.3636, 0.9445], ["H", "18f", 0.0375, 0.5123, 0.3157], ["P", "18f", 0.0332, 0.8121, 0.7174], ["O", "18f", 0.0496, 0.8691, 0.8585], ["O", "18f", 0.0581, 0.1654, 0.3819]], "relaxed_in": "r²SCAN+rVV10", "starting_structure": "a measured one from the Crystallography Open Database"}, "values": {"sites": {"Sn": {"isomer_shift_mm_per_s": -0.07, "quadrupole_splitting_mm_per_s": 0.12, "Vzz_1e21_V_per_m2": -1.47, "asymmetry": 0, "Vzz_axis": "along c"}}}, "ground_state": {"method": "r²SCAN+rVV10", "program": "dft", "energy_above_hull_meV_per_atom": 63, "magnetic_order": "none"}, "notes_on_the_results": {"notes": ["By Löwdin's projections, Sn's valence shell holds 0.79 s and 1.41 p electrons, of which the p orbital along the axis of Vzz holds 0.49 electrons, and the two across it 0.46 each on average. These counts move charge from anions to cations, so they compare only between sites with like neighbours, and to about 0.03 electron. In our tests an imbalance of under 0.2 electron followed the gradient poorly. In a few test crystals an s electron was worth about +3.6 mm/s of shift, and a p electron −0.4."]}, "run_times": {"this_property": ["r²SCAN+rVV10 single point with electric field gradients (32 atoms, 100 k-points): 8 s on 16 vCPUs (AMD EPYC).", "r²SCAN+rVV10 single point (32 atoms, 100 k-points): 11 s on 16 vCPUs (AMD EPYC).", "Together these used 5.1 vCPU-minutes."]}}